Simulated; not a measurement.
{"formula": "ScGa", "space_group": "Pm-3m", "property": "optical response and colour of a metal", "method": {"name": "r²SCAN", "program": "dft", "known_error": "In our tests on 21 metals, its reflectance near 633 nm missed the measured one by 4 percentage points in the median, but by 19 to 28 in copper, TiN and AuAl₂, and in an earlier test by 38 in VN."}, "notes": ["The spectrum is that of independent particles, without local fields or spin–orbit coupling. The free electrons' damping isn't calculated, but taken as 0.1 eV. The transitions between bands are smeared by 0.1 eV, and their lifetimes, which would smooth peaks and dips, are left out.", "A reflectance is a flat surface's at normal incidence, and the colour is that of its mirror reflection in daylight. They and ε are means over polarisations. The film is free-standing and has that mean ε, and the sunlight is AM1.5G. The sphere is far smaller than the wavelength, and a value for a range is a mean over photon energy.", "The lowest plasmon is taken as the first energy at which ε₁ rises through zero with an ε₂ under 2, or under 5 if that zero is sharp. The strongest peak of energy loss can lie far higher. Over 8 eV ε₁ often grazes zero, so the plasmon can be many eV wide, and another zero could have counted. Its energy hasn't been tested against measurement."], "values": {"unscreened_plasma_energy_of_free_electrons_eV": 3.81, "lowest_plasmon_eV": 14.36, "interband_onset_eV": null, "reflectance_percent": {"450 nm": 57, "550 nm": 58, "633 nm": 59, "650 nm": 59}, "permittivity_at_633_nm": {"ε1": -1.3, "ε2": 27}, "interband_ε2": {"0.5 eV": 12, "0.75 eV": 16, "1 eV": 23, "1.25 eV": 45, "1.5 eV": 39, "2 eV": 26, "3 eV": 16, "5 eV": 9.0}, "plasmonic_quality_−ε1/ε2_at_633_nm": 0.05, "colour_CIELAB": {"L*": 81, "a*": 1, "b*": 1, "C*": 1}, "sunlight_absorbed_by_an_opaque_piece_percent": 42, "daylight_through_a_10_nm_film_percent": 18, "absorption_of_a_small_sphere_in_water_um2_per_um3": {"400 to 700 nm": 13, "700 to 1350 nm": 3.2}, "mean_interband_ε2_from_800_to_2500_nm": 28}, "structure": {"cell": {"a": 3.339}, "sites": [["Sc", "1a", 0, 0, 0], ["Ga", "1b", 0.5, 0.5, 0.5]], "relaxed_in": "r²SCAN", "starting_structure": "a guess, made by putting other elements into another crystal's structure, and relaxing or resizing it with learned potentials"}, "ground_state": {"method": "r²SCAN", "program": "dft", "energy_above_hull_meV_per_atom": 52, "magnetic_order": "none"}, "notes_on_the_results": {"notes": ["The mean ε₁ first rises through zero at 0.60 eV, but with an ε₂ of 21 that is too damped to count as a plasmon. The lowest zero that is sharp, or has little loss, is the plasmon at 14.36 eV.", "Up to 8 eV, the mean ε₂ of the transitions between bands has local peaks of 47 at 1.3 eV and 13 at 5.8 eV. It is already over 1 at 0.3 eV, the lowest energy that is looked at, so no onset is given. A clear window, in which it stays under 1 just above the plasmon, is looked for only where the plasmon lies under 5 eV.", "Between 0.5 and 5 eV, a small sphere of it in water absorbs with its most prominent peak at 4.52 eV, where its cross-section for each volume is 64 μm² per μm³ and ε is −1.4 + 6.9i. The sphere's plasmon needs ε₁ near −3.5 and a small ε₂.", "The remaining notes are on the crystal's structure and ground state.", "The crystal lies 52 meV per atom above another structure of this formula, a measured one (COD 2310243) in space group Cmcm."]}, "run_times": {"this_property": ["r²SCAN single point with independent-particle optics (2 atoms, 1,458 k-points, 30 bands, k·p interpolation between the k-points): 13 s on 4 vCPUs (Intel Xeon)."]}}